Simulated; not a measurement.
{"film": "amorphous In–W oxide (In:W = 5:1)", "defect": "one added H", "series": "Added H atoms in amorphous In–W oxide (In:W = 5:1), from site to site", "method": "Plane-wave PAW DFT in our DFT code, at the one k-point (¼, ¼, ¼) and at the film's own fixed lattice. r²SCAN found the structures, with the middle of a smooth cutoff at 330 eV in the searches and then at 540 eV. HSE06, DD-PBE0 and HISS are single points at those structures, at 510 eV. DD-PBE0 has 1/ε∞ = 0.258 of exact exchange, by the film's calculated ε∞, and HISS is a double range-separated hybrid. An even number of electrons was relaxed without spin, and then tested for a lower magnetic state in r²SCAN, but in the hybrids' single points only at saddles with a narrow gap, and where W has about a fifth or more of r²SCAN's highest filled level. \"HSE06, relaxed\" is no single point, but has each structure converged again in HSE06. At each charge DFT relaxed starting structures about the site, and for a full shell that stayed there a learned potential proposed more. The lowest form at the site was taken, which needn't be the lowest in the cell. Where hops were searched, it then settled, step by step, into any lower minimum that it reaches with its electrons kept, either over less than 0.2 eV or, if that minimum is no hop away, by a way no higher than its lowest hop. Values are for the settled form unless they say otherwise. No search was made for single electrons on one or two W ions, which r²SCAN may not hold. H was searched throughout one sphere, of radius 3.5 Å about an O, so its forms lie at different places. At +1 it's a hydroxyl. At −1 it was searched as H⁻ on metal, and separately as a hydroxyl beside two electrons that metals trap within 4.2 Å of the H, and a level takes the lower of those in each method unless it says otherwise. That second search mostly began by drawing two metals together as the O between them made way, or by making room for a lone pair on any Sn, Sb or Ge. It had no learned potential, hops or settling, so how fast its form arises is unknown, and charge 0 wasn't started from it. A formation energy has the Fermi level at the conduction edge, counts O from ½O₂ and H from ½H₂ at rest, and has Kumagai and Oba's correction for a charge's images. A level (q/q′) is the Fermi level at which those charges tie. Levels are counted from the same method's conduction edge in the perfect cell, with its atoms at rest, so a negative one is in the gap and a positive one in the band. That edge is at Γ, from a 2×2×2 mesh. Electrons that spread over more than a quarter of the atoms are the band's, and give no value. Atoms' shares and charges, lengths and harmonic wavenumbers are r²SCAN's. A free energy adds the ideal gas and three modes for each atom that comes or goes, and no other change in the film's vibrations or edges. To see whether the glass itself had relaxed, each full shell's form was undone, with any missing O put back in the best of up to 25 holes. A form one hop away wasn't, and may include such a gain. It's the end of one of the lowest few hops, and others may end lower. A metal counts as bonded to O and to H within 2.65 and 2.45 Å for In and 2.55 and 2.25 Å for W. A bond to O is broken or made if it passes that by 0.15 Å on both sides. Coordinates are in Å from the O, the vacant site, the H or the middle of two H.", "film's_making": "The film is modelled by 6 cubic and periodic cells of 165 atoms, with no surface and no hydrogen of their own. They're fully oxidised (In at +3, W at +6), so no cation dopes them, and they have no carriers. A learned potential cooled each from a melt, at 30 K/ps from 1,900 to 700 K, at no pressure. Its cations began mixed at random, and cells so small can't show whether they would separate. r²SCAN relaxed the cells to zero pressure, though a cube keeps a shear stress, mostly of 1 to 2 GPa, and aged them: it put a vacancy (neutral, and +2) or a proton at each O, or a hydride beside each metal atom, relaxed, undid that and relaxed again, and kept forms that were over 0.04 eV lower with no O–O or metal–metal bond. A wider search can still find lower ones. A sputtered or ALD film isn't made so, and its structure may differ.", "known_errors": "A random sample of defects was repeated, across some tens of amorphous oxides of In or Sn with various other cations. At the same structures, 34 r²SCAN levels differed in VASP by 0.03 eV, and 70 formation energies by 0.05 (root mean squares; 2 and 4% of the gap). From each method's conduction edge, 136 levels lay on average 0.53 eV higher in r²SCAN than in the RPA with G₀W₀'s edge, and 0.38 higher in HSE06 (20 and 14% of G₀W₀'s gap). DD-PBE0's and HISS's differed from the RPA's by 2 and 4% of it (root mean squares), though their gaps are 19 and 23% wider. None of those was a one-electron level, or that of a hydroxyl's own search. At 16 sites in ten oxides with other cations than In, Ga and Zn, about 50% more starts were added to r²SCAN's search for a hydroxyl at −1. Fourteen kept their energy within 0.05 eV. One came out 0.09 eV higher, and one 0.74 lower, which lowers its level by about a third of r²SCAN's gap. The following tests are of the same methods in amorphous In–Ga–Zn oxides. At 34 sites r²SCAN's search was repeated with twice the effort and another seed. Of their 60 forms, 49 kept their energy within 0.05 eV. Seven came out lower, by up to 0.4 eV (about 30% of r²SCAN's gap), and four higher, by up to 0.75. Forms in five compositions were relaxed again in cells eight times as large, in r²SCAN at the lower cutoff and with no new search. Some bare vacancies then gave their electrons to the band, and fell by 0.4 to 1.5 eV (30% of r²SCAN's gap or more), so the small cell can hold forms that a film wouldn't. They were all three neutral ones whose filled level lay within 0.3 eV of the conduction edge, three of 13 from there to 0.7, and seven of nine at +1 within 0.6, but none of 13 deeper forms. With electrons kept at the defect, 39 levels moved by 0.05 eV (root mean square; 4% of that gap), and 81 formation energies by 0.06, but 20 others, in which more than five atoms move over 0.5 Å, by 0.18 (15%). Those tests were made before the hydroxyl was searched at −1. With about twice the starts its energy stayed within 0.05 eV at 17 of 24 sites, fell at six, by up to 0.3 eV (about 25% of r²SCAN's gap), and rose at one, by 0.4. A site then also starts from the whole cell's other minima, which lowered about one in eight, by a median of 0.3 eV and up to 1.2. Others may be missed by as much. In cells eight times as large, 20 forms with two electrons trapped beside one H were relaxed again too. Five of the nine whose filled level lay over r²SCAN's conduction edge or within 0.3 eV of it gave them to the band, but none of 11 deeper ones. With their electrons kept, their levels moved by 0.05 eV (root mean square; 3% of r²SCAN's gap). With the hydroxyl, 13 r²SCAN levels differed in VASP by 0.02 eV (2% of the gap), and 11 lay on average 0.57 eV over the RPA's, HSE06's 0.36 over, DD-PBE0's 0.04 under and HISS's 0.06 over (19, 12, 1 and 2% of G₀W₀'s gap). The correction for images puts its whole charge at the H, which by a model of two point charges lowers its level by about 0.02 eV.", "lab_check": "Nothing that this method gives for defects in this film has been checked against measurements. Against six measured amorphous oxides with Sn or Mg, HSE06's gaps were on average 31% too narrow, and HISS's and DD-PBE0's 12 and 15% off (root mean squares). What follows is of the same method in oxides of In, Ga and Zn alone. We found no measured thermodynamic level or formation energy of this defect in an amorphous film, so those and their trends with composition are unchecked. r²SCAN and HSE06 make H a shallow donor in crystalline ZnO, In₂O₃ and β-Ga₂O₃, as H or muonium is observed to be, while DD-PBE0 and HISS put its (+1/−1) level 0.3 eV under β-Ga₂O₃'s conduction edge. In dense amorphous InGaZnO₄ each method makes the lowest H⁺ stabler than the lowest H⁻ up to the conduction edge, in all eight cells, and in HSE06 no neutral atom was stable at any of 58 sites, as measured carriers and muons imply. A hydroxyl beside two trapped electrons, which was searched after that check, is stabler than the cell's lowest H⁺ at the edge in one of them in DD-PBE0 and HISS, and in none in r²SCAN or HSE06. With no bar set, H⁻'s filled level there (at the 50 or so sites where it stood out from the valence band) was on average 27% shallower in HSE06 than a measured state that grows with H but may be OH's, and 3 to 6% deeper in HISS and DD-PBE0. Five of hydrogen's harmonic wavenumbers in crystalline ZnO and In₂O₃ were 5.3% from measured ones in r²SCAN (root mean square, with the stretches' anharmonicity taken out), which just misses our bar of 5%. HSE06's gap of amorphous InGaZnO₄ is 21% under measured ones, and DD-PBE0's and HISS's are 8 to 9% over.", "cell": {"atoms": "In50 W10 O105", "side_Å": 13.11, "film's_density_g/cm³": 6.73}, "site": "cell 1, site 85, an O that was chosen at random, apart from its cell's others", "cell's_gap_eV": {"r²SCAN": 1.65, "HSE06": 2.64, "DD-PBE0": 3.43, "HISS": 3.56, "HSE06, relaxed": 2.67}, "calculated_static_permittivity_in_the_correction": 15.1, "charges": [{"charge": "+1", "starting_structures": "57, of which 8 went to another place or bonding", "hydrogen_is": "a hydroxyl", "hydrogen": [{"nearest_O_Å": 0.972, "next_O_Å": 2.23, "between_those_O_Å": 2.79, "nearest_O's_metals": "In at 2.22 Å (6 O), In at 2.28 Å (5 O), In at 2.38 Å (6 O)", "Bader_charge_e": 0.6}], "from_the_chosen_site_Å": 2.31, "film's_change": {"furthest_move": "In by 0.27 Å"}, "atoms_within_3.5_Å_xyz": "H 0.00 0.00 0.00; O -0.63 0.47 -0.57; O -0.91 -1.16 1.67; O 2.15 -0.56 0.90; O 1.35 -1.54 -1.43; O 0.25 1.82 1.79; In -0.05 2.62 -0.07; In -2.46 -0.92 0.05; In -0.52 -0.44 -2.59; W 2.53 -1.95 -0.13; O -2.10 -1.58 -1.87; In 1.86 0.77 2.59; O 0.97 1.04 -3.14", "H's_wavenumbers_cm⁻¹": [3654, 959, 701], "formation_energy_eV": {"r²SCAN": -0.95, "HSE06": -0.8, "DD-PBE0": -0.45, "HISS": -0.51, "HSE06, relaxed": -0.77}, "of_which_the_images'_correction_in_r²SCAN_eV": 0.11, "to_add_for_a_free_energy_eV": {"for its H, against 0.05 bar of H₂": {"100 °C": 0.45, "250 °C": 0.57}}}, {"charge": "0", "searched_without": "any start from the hydroxyl beside trapped electrons, which with one electron may be a form too, and the lowest", "starting_structures": "2, of which 2 gave electrons to the conduction band", "no_form": "r²SCAN found none here, and the hybrids weren't tried."}, {"charge": "−1", "searched_as": "H⁻ on metal", "starting_structures": "45, of which 11 went to another place or bonding and 9 gave electrons to the conduction band", "hydrogen_is": "H on metal", "hydrogen": [{"nearest_O_Å": 2.574, "its_metals": "In at 1.87 Å (4 O), In at 1.97 Å (4 O)", "Bader_charge_e": -0.44}], "from_the_chosen_site_Å": 4.53, "film's_change": {"furthest_move": "O by 1.32 Å", "move_over_0.5_Å": "1 O", "bonds_broken": "1 In–O", "bonds_made": "2 In–O"}, "atoms_within_3.5_Å_xyz": "H 0.00 0.00 0.00; In 1.52 0.65 -0.88; In -0.86 0.00 1.77; O 1.10 -0.69 2.22; O -1.40 -0.62 -2.08; O 0.23 1.78 -2.19; In 0.95 -2.46 1.21; O 2.08 -1.18 -1.69; O -2.72 -0.35 1.05; O 2.34 1.62 0.76; O -0.81 2.00 2.27; O -1.10 -2.80 1.29", "H's_wavenumbers_cm⁻¹": [1461, 874, 526], "highest_filled_Kohn–Sham_level_with_over_8%_on_H,_where_near_or_over_the_valence_edge_eV": {"r²SCAN": -1.88, "HSE06": -2.73, "DD-PBE0": -3.51, "HISS": -3.49, "HSE06, relaxed": -2.75}, "formation_energy_eV": {"r²SCAN": 0.66, "HSE06": 0.56, "DD-PBE0": 0.2, "HISS": 0.16, "HSE06, relaxed": 0.5}, "of_which_the_images'_correction_in_r²SCAN_eV": 0.07, "a_lower_form_one_hop_away": {"hop": "from H on metal to a hydroxyl", "barrier_in_r²SCAN_eV": 1.11, "formation_energy_eV": {"r²SCAN": 0.4, "HSE06": 0.15, "DD-PBE0": -0.19, "HISS": -0.1, "HSE06, relaxed": 0.08}}, "to_add_for_a_free_energy_eV": {"for its H, against 0.05 bar of H₂": {"100 °C": 0.29, "250 °C": 0.41}}}, {"charge": "−1", "searched_as": "a hydroxyl beside two trapped electrons", "starting_structures": "82, of which 26 gave electrons to the conduction band, 11 went to another place or bonding and 14 trapped their charge elsewhere in the film", "hydrogen_is": "a hydroxyl", "hydrogen": [{"nearest_O_Å": 0.976, "next_O_Å": 1.92, "between_those_O_Å": 2.74, "nearest_O's_metals": "In at 2.16 Å (6 O), In at 2.18 Å (5 O), In at 2.40 Å (3 O)", "Bader_charge_e": 0.61}], "trapped_electrons": {"of_the_highest_filled_level": "In with 3 O has 22% (and gains 0.63 e), In with 4 O has 14% (and gains 0.40 e)", "closest_of_those_metals": "In–In at 2.74 Å, against 3.28 in the perfect film"}, "from_the_chosen_site_Å": 2.54, "film's_change": {"furthest_move": "O by 1.89 Å", "move_over_0.5_Å": "7 O and 4 In", "bonds_broken": "9 In–O", "bonds_made": "7 In–O and 1 W–O"}, "atoms_within_3.5_Å_xyz": "H 0.00 0.00 0.00; O -0.78 0.55 -0.20; O 1.42 -0.94 -0.88; In -1.09 0.01 -2.28; O -0.89 -0.70 2.29; In -2.49 -0.49 0.63; In 0.04 2.72 0.42; O 2.36 -0.04 1.46; W 2.56 -1.45 0.39; O -2.51 -1.30 -1.35; O 0.46 1.64 -2.67; O 0.20 2.15 2.39; O 1.59 -2.76 1.40", "H's_wavenumbers_cm⁻¹": [3570, 905, 769], "trapped_electrons'_Kohn–Sham_level_eV": {"r²SCAN": -0.75, "HSE06": -1.34, "DD-PBE0": -2.07, "HISS": -1.84}, "formation_energy_eV": {"r²SCAN": 0.05, "HSE06": -0.25, "DD-PBE0": -0.6, "HISS": -0.63}, "of_which_the_images'_correction_in_r²SCAN_eV": -0.01, "relaxed_at_+1,_in_r²SCAN_at_the_lower_cutoff": {"over_the_form_given_at_+1_eV": 1.22, "film's_furthest_atom_from_its_first_place_Å": 1.87}}], "level_(+1/−1)_from_the_conduction_edge_eV": {"r²SCAN": 0.5, "HSE06": 0.27, "DD-PBE0": -0.07, "HISS": -0.06}, "that_level_with_each_form_at_−1_eV": {"searched as H⁻ on metal": {"r²SCAN": 0.81, "HSE06": 0.68, "DD-PBE0": 0.32, "HISS": 0.34, "HSE06, relaxed": 0.63}, "searched as a hydroxyl beside two trapped electrons": {"r²SCAN": 0.5, "HSE06": 0.27, "DD-PBE0": -0.07, "HISS": -0.06}}, "that_level_with_the_lower_forms_one_hop_away_eV": {"r²SCAN": 0.5, "HSE06": 0.27, "DD-PBE0": -0.07, "HISS": -0.06}, "stable_charge_at_the_conduction_edge,_before_any_hop": {"r²SCAN": "+1", "HSE06": "+1", "DD-PBE0": "−1", "HISS": "−1"}, "those_methods_agree_on_it": false, "notes": ["In the first form at −1, it settled outside the places or the bonding that were searched, and the values are for where it went.", "In the second form at −1, relaxing in HSE06 led to another structure, with a move of 0.7 Å, so that has no value.", "In the second form at −1, the film doesn't go back once the defect is undone, but in r²SCAN stays 1.39 eV over where it began."], "note_on_the_runs": "A run of rough relaxations has up to four, with the time of all and the steps of the longest.", "run_times": ["rough r²SCAN relaxations of a search, in our DFT code, 57 runs (165 to 166 atoms): 100 to 2,048 s each on 4 vCPUs (AMD EPYC, Intel Xeon).", "relaxations with a learned potential, and not DFT, 2 runs (166 atoms): 7 s each on one shared H100.", "r²SCAN relaxation and single point, in our DFT code, 5 runs (165 to 166 atoms): 290 to 406 s each on 8 vCPUs (AMD EPYC, Intel Xeon).", "single points in HSE06, DD-PBE0, HISS, with the search for lower states, in our DFT code, 4 runs (165 to 166 atoms): 47 to 70 s each on one H100.", "HSE06 relaxation and single point, in our DFT code, 4 runs (165 to 166 atoms): 26 to 41 s each on one H100.", "r²SCAN force constants by finite differences, in our DFT code, 3 runs (166 atoms): 508 to 834 s each on 8 vCPUs (AMD EPYC, Intel Xeon).", "the molecule H₂ in each method, in our DFT code (2 atoms): 44 s on one H200.", "single points in r²SCAN, HSE06, DD-PBE0, HISS, with the search for lower states, in our DFT code (165 atoms): 172 s on one H100.", "single points in HSE06, with the search for lower states, in our DFT code (165 atoms): 47 s on one H100."]}